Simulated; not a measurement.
{"reaction": "Zr(OMe)3(OtBu) → Zr(OMe)2(OtBu) + OMe", "what": "Loss of OMe from (tert-butoxo)trimethoxozirconium as a radical, in the gas", "ligands": {"OMe": "methoxo", "OtBu": "tert-butoxo"}, "about": "Each species is calculated as one uncharged molecule in vacuum, in its lowest form found, whatever its form in a real solid, liquid or vapour. Molecules are chosen to fill series, and some have never been made.", "series": ["Loss of OMe from M(OMe)3(OtBu) as a radical, in the gas", "Loss of X from Zr(OtBu)X3 as a radical, in the gas", "Loss of OMe from Zr(OMe)3Z as a radical, in the gas"], "method": {"program": "The DFT code, in Gaussian basis sets, with all electrons and scalar relativity (X2C).", "structures": "Shapes, conformers and spins were searched with the learned potential OrbMol-v2. The lowest few of each spin were then relaxed in PBE0-D3(BJ), which also gave the harmonic vibrations. That used x2c-TZVPPall on C and H, and the energies' basis on other atoms.", "energies": "Single points on those structures, each with a search for lower electronic states, in x2c-TZVPPall (quadruple zeta from K on) with added diffuse functions, and with no counterpoise correction. Open shells are unrestricted, and so is a singlet where that lowers it. Each species has the spin that is lowest in ωB97M-V, which is the main method. ωB97M(2) is a double hybrid. Its second-order term can fail badly for a partly filled d shell, above all in the first row.", "CCSD(T)": "On restricted Hartree–Fock orbitals, in x2c-TZVPPall, plus MP2's change on going to x2c-QZVPPall with added diffuse functions. Hf to Hg instead have cc-pwCVTZ-PP and cc-pwCVQZ-PP, with core potentials. The valence is correlated, with any shells just under it, and the rest is frozen. It isn't extrapolated to a complete basis.", "thermal_terms": "An ideal gas at 1 bar, of rigid rotors with PBE0-D3(BJ)'s unscaled harmonic vibrations. The entropy of modes under about 100 cm⁻¹ is damped by Grimme's formula. Only one conformer counts, so entropies and free energies of floppy molecules are rough. All the methods share these terms, and the spin–orbit shift.", "charges_and_bond_orders": "Intrinsic charges and spin populations come from the DFT code's own form of intrinsic atomic orbitals, and bond orders are Wiberg–Mayer indices in similar orbitals.", "spin_orbit_coupling": "Its shift is that of self-consistent two-component PBE0, in a triple-zeta basis with spin–orbit core potentials on heavy atoms. A light degenerate radical has its first-order lowering instead, and a free F, Cl or Br atom has its hydride's shift plus that lowering (an atom's from the DFT code's built-in PBE atom)."}, "check_against_measurements": "This reaction counts as unchecked, as the check had too few cases like it. On 30 measured transition metals' bond enthalpies (nearly all to F, Cl or methyl, and none of them to Zr or Hf), ωB97M-V is off by a mean of 18 kJ/mol (4.8%), and passes the marks that were set beforehand.", "check_of_the_search": "Of 139 random reactions that were searched again, with 2.5 times the effort and other random starts, 0 of 263 species and 2 of 32 saddles came out over 4 kJ/mol lower. The largest fall in a barrier was 41 kJ/mol (13%). The reaction enthalpies moved by a mean of 0.1 kJ/mol (0.04%). That leaves out 1 whose repeat hadn't ended.", "products_less_reactants": {"enthalpy_at_298_K_kJ_per_mol": {"ωB97M-V": 465.5, "PBE0-D3(BJ)": 447.9, "r²SCAN-D4": 443.1, "ωB97M(2)": 467.7, "CCSD(T)": 472.6}, "agreement": "The 5 values agree on its sign. They span 30 kJ/mol, or 6% of ωB97M-V's.", "its_parts_kJ_per_mol": {"ωB97M-V electronic energy": 479.0, "spin–orbit shift": -0.8, "PBE0-D3(BJ) zero-point energy": -13.1, "heating to 298 K": 0.4}, "PBE0-D3(BJ)_entropy_at_298_K_J_per_mol_K": 182, "ωB97M-V_Gibbs_energy_at_1_bar_kJ_per_mol": {"298 K": 411, "500 K": 371, "700 K": 330}, "D3(BJ)_dispersion's_part_of_PBE0's_value_kJ_per_mol": 8.8}, "the_broken_bond_in_PBE0-D3(BJ)": {"ligand": "OMe", "distances_Å": {"Zr–O": 1.927}, "bond_order": 0.94, "relaxed_force_constant_N_per_m": 375, "ligand's_intrinsic_charge_e": -0.4, "ligand's_Bader_charge_e": -0.67, "electronic_energy_to_part_the_unrelaxed_fragments_kJ_per_mol": 495, "their_relaxation_afterwards_kJ_per_mol": {"the rest": -29, "the ligand": -5}}, "ceilings_on_the_rate": {"method": "A rough ceiling, as no path was searched: the equilibrium constant, times the rate at which the two products would rejoin if every collision of hard spheres 5 Å across did so, and at most kT/h. A barrier to rejoining, a change of spin or the need to line up makes the real rate lower, perhaps by powers of ten. It's the forward rate alone, in the high-pressure limit, so a small molecule at a reactor's pressure can be far slower, and a surface far faster. The rates aren't checked against measurements, and an error of 10 kJ/mol changes one 8-fold at 300 °C. The methods share their entropies, whose error can be tenfold too, and isn't in the spread.", "200 °C": {"log10_of_the_rate_per_s": {"ωB97M-V": -31.6, "PBE0-D3(BJ)": -29.7, "r²SCAN-D4": -29.2, "ωB97M(2)": -31.9, "CCSD(T)": -32.4}, "spread_across_methods_in_powers_of_ten": 3.3, "in_ωB97M-V": {"set_by": "the products' parting", "ΔH_kJ_per_mol": 464, "log10_of_the_prefactor_of_exp(−ΔH/RT)_per_s": 19.6}}, "300 °C": {"log10_of_the_rate_per_s": {"ωB97M-V": -22.6, "PBE0-D3(BJ)": -21.0, "r²SCAN-D4": -20.6, "ωB97M(2)": -22.8, "CCSD(T)": -23.2}, "spread_across_methods_in_powers_of_ten": 2.7, "in_ωB97M-V": {"set_by": "the products' parting", "ΔH_kJ_per_mol": 463, "log10_of_the_prefactor_of_exp(−ΔH/RT)_per_s": 19.6}}, "400 °C": {"log10_of_the_rate_per_s": {"ωB97M-V": -16.2, "PBE0-D3(BJ)": -14.9, "r²SCAN-D4": -14.5, "ωB97M(2)": -16.4, "CCSD(T)": -16.8}, "spread_across_methods_in_powers_of_ten": 2.3, "in_ωB97M-V": {"set_by": "the products' parting", "ΔH_kJ_per_mol": 462, "log10_of_the_prefactor_of_exp(−ΔH/RT)_per_s": 19.6}}}, "species": [{"species": "Zr(OMe)3(OtBu)", "name": "(tert-butoxo)trimethoxozirconium", "formula": "C7H18O4Zr", "spin": "singlet", "starts_relaxed": {"by the learned potential": 40, "by DFT, until clearly higher": 2}, "in_PBE0-D3(BJ)": {"bonds_to_the_centre": [{"ligand": "OMe", "count": 3, "distances_Å": {"Zr–O": 1.926}, "bond_order": 0.95, "relaxed_force_constant_N_per_m": 376, "ligand's_intrinsic_charge_e": -0.4}, {"ligand": "OtBu", "count": 1, "distances_Å": {"Zr–O": 1.923}, "bond_order": 0.96, "relaxed_force_constant_N_per_m": 374, "ligand's_intrinsic_charge_e": -0.39}], "angles_degrees": {"O–Zr–O": [109, 110]}, "centre's_charge_e": {"intrinsic": 1.6, "Bader": 2.65}, "dipole_moment_D": 0.26, "highest_filled_level_eV": -7.48, "orbital_gap_eV": 7.17, "zero_point_energy_kJ_per_mol": 653.9, "entropy_at_298_K_J_per_mol_K": 612, "strongest_harmonic_infrared_bands_[cm⁻¹,km/mol]": [[521, 285], [1075, 419], [1214, 1402], [1223, 459], [3000, 388]], "atoms_Å": "Zr 0.000 0.000 0.000; C -1.121 -0.259 3.104; O -0.651 -0.174 1.804; H -2.032 -0.865 3.150; H -0.373 -0.719 3.759; H -1.354 0.736 3.501; C -1.891 -1.768 -2.064; O -1.092 -1.048 -1.192; H -2.265 -1.126 -2.870; H -1.328 -2.590 -2.519; H -2.754 -2.195 -1.542; C 3.152 -0.998 -0.175; O 1.826 -0.607 -0.091; H 3.792 -0.151 -0.447; H 3.282 -1.778 -0.933; H 3.504 -1.394 0.784; C -0.726 3.269 -2.313; C -0.176 3.198 -0.895; C 1.217 3.808 -0.830; C -1.114 3.902 0.077; O -0.085 1.848 -0.523; H -0.819 4.304 -2.647; H -1.710 2.799 -2.359; H -0.061 2.743 -3.001; H 1.614 3.733 0.184; H 1.198 4.861 -1.117; H 1.892 3.277 -1.504; H -0.731 3.818 1.096; H -2.104 3.445 0.042; H -1.212 4.961 -0.171"}}, {"species": "Zr(OMe)2(OtBu)", "name": "(tert-butoxo)dimethoxozirconium", "formula": "C6H15O3Zr", "spin": "doublet", "⟨S²⟩_in_ωB97M-V": 0.751, "starts_relaxed": {"by the learned potential": 32, "by DFT, until clearly higher": 1}, "in_PBE0-D3(BJ)": {"bonds_to_the_centre": [{"ligand": "OMe", "count": 2, "distances_Å": {"Zr–O": 1.923}, "bond_order": 0.98, "relaxed_force_constant_N_per_m": 375, "ligand's_intrinsic_charge_e": -0.39}, {"ligand": "OtBu", "count": 1, "distances_Å": {"Zr–O": 1.92}, "bond_order": 1.0, "relaxed_force_constant_N_per_m": 374, "ligand's_intrinsic_charge_e": -0.38}], "angles_degrees": {"O–Zr–O": [120]}, "centre's_charge_e": {"intrinsic": 1.17, "Bader": 2.04}, "centre's_intrinsic_spin_population": 1.05, "dipole_moment_D": 0.19, "highest_filled_level_eV": -4.34, "orbital_gap_eV": 3.18, "zero_point_energy_kJ_per_mol": 545.3, "entropy_at_298_K_J_per_mol_K": 561, "strongest_harmonic_infrared_bands_[cm⁻¹,km/mol]": [[1069, 383], [1207, 718], [1217, 495], [3007, 245], [3134, 142]], "atoms_Å": "Zr 0.000 0.000 0.000; C -1.381 2.718 -1.290; O -0.807 1.576 -0.749; H -1.961 3.256 -0.533; H -0.613 3.395 -1.678; H -2.054 2.457 -2.113; C -1.762 -2.019 1.943; O -1.030 -1.168 1.128; H -1.144 -2.852 2.293; H -2.143 -1.483 2.818; H -2.617 -2.433 1.398; C 3.391 -2.201 -0.503; C 3.179 -0.704 -0.678; C 3.454 -0.288 -2.117; C 4.064 0.077 0.283; O 1.837 -0.407 -0.380; H 4.423 -2.479 -0.725; H 3.165 -2.496 0.523; H 2.732 -2.755 -1.174; H 2.795 -0.830 -2.797; H 4.489 -0.500 -2.395; H 3.274 0.781 -2.241; H 5.120 -0.121 0.090; H 3.886 1.148 0.172; H 3.840 -0.204 1.313"}}, {"species": "OMe", "name": "methoxyl radical", "formula": "CH3O", "smiles": "C[O]", "spin": "doublet", "⟨S²⟩_in_ωB97M-V": 0.754}], "run_times": ["search over shapes, conformers and spins, with the learned potential OrbMol-v2, 3 runs (5 to 30 atoms): 16 to 330 s each on 4 vCPUs (AMD EPYC).", "PBE0-D3(BJ) relaxations and vibrations, in the DFT code, 2 runs (25 to 30 atoms): 305 to 543 s each on 16 vCPUs (AMD EPYC).", "single points in four functionals, with PBE0's charges and bond orders, in the DFT code, 2 runs (25 to 30 atoms): 182 to 271 s each on 16 vCPUs (AMD EPYC).", "PBE0-D3(BJ) relaxations and vibrations, in the DFT code (5 atoms): 26 s on 4 vCPUs (AMD EPYC).", "single points in four functionals, with PBE0's charges and bond orders, in the DFT code (5 atoms): 17 s on 4 vCPUs (AMD EPYC).", "PBE0 single points without and with spin–orbit coupling, in the DFT code, 2 runs (25 to 30 atoms): 51 to 223 s each on 8 vCPUs (AMD EPYC).", "CCSD(T) in a triple-zeta basis, and MP2 in a quadruple-zeta one, in the DFT code, 2 runs (25 to 30 atoms): 41 to 86 s each on one H200.", "PBE0 single points without and with spin–orbit coupling, in the DFT code (5 atoms): 7 s on 4 vCPUs (AMD EPYC).", "CCSD(T) in a triple-zeta basis, and MP2 in a quadruple-zeta one, in the DFT code (5 atoms): 16 s on 4 vCPUs (AMD EPYC).", "PBE0-D3(BJ) single points of the two unrelaxed fragments, in the DFT code (25 atoms): 45 s on 8 vCPUs (AMD EPYC)."]}